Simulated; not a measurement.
{"formula": "Ag3Au6Al", "space_group": "P2_1/m", "property": "Mössbauer parameters", "of": {"nucleus": "197Au"}, "method": {"name": "r²SCAN", "program": "dft", "known_error": "Those of linear gold(I) were 11 to 38% too small, and those of square-planar gold(III) up to 1.9 mm/s off, most of all where the measured one is near zero."}, "notes": ["Spin–orbit coupling is left out, which can move the gradients at and beside Au. In our tests it moved some heavy elements' by next to nothing, and Bi's in Bi₂Se₃ by over half.", "Where the asymmetry is near 1, the signs and Vzz's axis say little."], "caution": "Some of these results are doubtful; see the notes after them.", "structure": {"cell": {"a": 9.018, "b": 4.147, "c": 9.194, "beta": 92.29}, "sites": [["Ag", "2e", 0.0517, 0.25, 0.4014], ["Ag", "2e", 0.252, 0.25, 0.0162], ["Ag", "2e", 0.8464, 0.25, 0.7901], ["Au", "2e", 0.1505, 0.25, 0.7012], ["Au", "2e", 0.3766, 0.25, 0.3294], ["Au", "2e", 0.5486, 0.25, 0.8889], ["Au", "2e", 0.6554, 0.25, 0.1869], ["Au", "2e", 0.7308, 0.25, 0.4921], ["Au", "2e", 0.9516, 0.25, 0.0972], ["Al", "2e", 0.4355, 0.25, 0.619]], "relaxed_in": "r²SCAN", "starting_structure": "a calculated one from the Alexandria database"}, "values": {"sites": {"Au1": {"isomer_shift_mm_per_s": null, "quadrupole_splitting_mm_per_s": -0.51, "Vzz_1e21_V_per_m2": -4.67, "asymmetry": 0.43, "Vzz_axis": "along b"}, "Au2": {"isomer_shift_mm_per_s": null, "quadrupole_splitting_mm_per_s": 1.23, "Vzz_1e21_V_per_m2": 11.1, "asymmetry": 0.53, "Vzz_axis": "at 43° to its shortest bond (to Al)"}, "Au3": {"isomer_shift_mm_per_s": null, "quadrupole_splitting_mm_per_s": 0.39, "Vzz_1e21_V_per_m2": 3.64, "asymmetry": 0.15, "Vzz_axis": "at 67° to its shortest bond (to Al)"}, "Au4": {"isomer_shift_mm_per_s": null, "quadrupole_splitting_mm_per_s": -0.51, "Vzz_1e21_V_per_m2": -4.53, "asymmetry": 0.57, "Vzz_axis": "at 49° to its shortest bond (to Au)"}, "Au5": {"isomer_shift_mm_per_s": null, "quadrupole_splitting_mm_per_s": 1.09, "Vzz_1e21_V_per_m2": 9.78, "asymmetry": 0.58, "Vzz_axis": "at 53° to its shortest bond (to Al)"}, "Au6": {"isomer_shift_mm_per_s": null, "quadrupole_splitting_mm_per_s": -0.47, "Vzz_1e21_V_per_m2": -3.86, "asymmetry": 0.96, "Vzz_axis": "at 20° to its shortest bond (to Au)"}}}, "ground_state": {"method": "r²SCAN", "program": "dft", "energy_above_hull_meV_per_atom": 14, "magnetic_order": "none"}, "notes_on_the_results": {"notes": ["The parameters are for atoms at rest. Velocities are for the γ ray of 77.3 keV. The splitting has the sign of eQVzz, for the ground level's tabulated quadrupole moment Q of +547 mb (Stone, IAEA, INDC(NDS)-0833, 2021). A site's number counts its element's sites in the structure's order.", "At Au1 the isomer shift comes out as +0.77 mm/s.", "At Au1, a coarser mesh of k-points changes the quadrupole splitting by 0.03 mm/s.", "At Au2 the isomer shift comes out as +1.67 mm/s.", "At Au3 the isomer shift comes out as +0.78 mm/s.", "At Au3, a coarser mesh of k-points changes the quadrupole splitting by 0.03 mm/s.", "At Au4 the isomer shift comes out as +0.20 mm/s.", "At Au5 the isomer shift comes out as +1.14 mm/s.", "At Au6 the isomer shift comes out as +0.46 mm/s.", "At Au6, a coarser mesh of k-points changes the quadrupole splitting by 0.04 mm/s.", "By Löwdin's projections in the DFT code, Au1's d orbitals hold 9.76 electrons, and dxy + dx²−y² − (dxz + dyz)/2 − dz² is −0.01, with z along the axis of Vzz; Au2's d orbitals hold 9.69 electrons, and dxy + dx²−y² − (dxz + dyz)/2 − dz² is −0.01, with z along the axis of Vzz; Au5's d orbitals hold 9.71 electrons, and dxy + dx²−y² − (dxz + dyz)/2 − dz² is −0.01, with z along the axis of Vzz. These counts move charge from anions to cations, so they compare only between sites with like neighbours, and to about 0.03 electron. A positive imbalance makes Vzz more positive, but uneven p orbitals, which aren't counted, often outweigh it.", "The isomer shift is against a source in Pt, from the density at the nucleus by a straight line that is fitted to the measured shifts of 12 sites. It misses those by nearly a fifth of their range, so the shift isn't given as a value."]}, "run_times": {"this_property": ["r²SCAN single point with electric field gradients (20 atoms, 550 k-points): 2.1 min on 16 vCPUs (Intel Xeon).", "r²SCAN single point with electric field gradients on a coarser k-mesh as a check (20 atoms, 256 k-points): 56 s on 16 vCPUs (Intel Xeon).", "r²SCAN single point (20 atoms, 256 k-points): 69 s on 16 vCPUs (Intel Xeon).", "Together these used 67 vCPU-minutes."]}}